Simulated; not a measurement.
{"formula": "Mg6Ir2Pt", "space_group": "P-3m1", "property": "plasma frequency and Fermi velocity", "method": {"name": "r²SCAN", "program": "The DFT code and BoltzTraP2 26.3.1", "known_error": "In our tests on 28 metals, its plasma frequencies missed the measured ones by 13% in the median and were mostly too high, most of all in the magnets Fe and FeSn, at 1.7 and 2.6 times the measured."}, "notes": ["BoltzTraP2 interpolated the bands from 192 irreducible k-points. The sums over the Fermi surface are at 300 K, without spin–orbit coupling. The plasma frequency is Drude's, unscreened. All electrons are taken to have one mean free path λ, which isn't calculated. Correlations that make electrons heavier are left out."], "structure": {"cell": {"a": 4.505, "c": 8.446}, "sites": [["Mg", "2c", 0, 0, 0.3009], ["Mg", "2d", "1/3", "2/3", 0.0925], ["Mg", "2d", "1/3", "2/3", 0.4333], ["Ir", "2d", "1/3", "2/3", 0.7561], ["Pt", "1a", 0, 0, 0]], "relaxed_in": "r²SCAN", "starting_structure": "a calculated one from the Alexandria database"}, "values": {"plasma_frequency_eV": 4.68, "rms_fermi_velocity_1e5_m_per_s": 8.23, "resistivity_times_mean_free_path_1e-16_ohm_m2": 19.2, "lowest_plasma_frequency_eV": 3.91, "highest_plasma_frequency_eV": 5.02, "resistivity_times_mean_free_path_along_best_axis_1e-16_ohm_m2": 17.0, "resistivity_times_mean_free_path_along_worst_axis_1e-16_ohm_m2": 25.8}, "ground_state": {"method": "r²SCAN", "program": "dft", "energy_above_hull_meV_per_atom": 42, "magnetic_order": "none"}, "notes_on_the_results": {"notes": ["The plasma frequency is 5.02 eV in the ab plane and 3.91 along c, with a root mean square of 4.68. On their own k-mesh, these sums have 0.20 states per eV and atom at the Fermi level.", "The resistivity times λ is 17.0 × 10⁻¹⁶ Ω m² in the ab plane and 25.8 along c, with a harmonic mean of 19.2."]}, "run_times": {"this_property": ["r²SCAN single point with band energies (9 atoms, 375 k-points, bands at 69 k-points): 18 s on 4 vCPUs (AMD EPYC).", "r²SCAN single point with band energies, 2 runs (9 atoms, 375 k-points): 9 s (bands at 320 k-points) and 11 s (bands at 192 k-points) on 16 vCPUs (AMD EPYC).", "BoltzTraP2, band interpolation and Boltzmann transport, 2 runs (9 atoms, 4 bands): 9 s (69 irreducible k-points) and 10 s (192 irreducible k-points) on 4 vCPUs (AMD EPYC).", "Together these used 7.8 vCPU-minutes."]}}